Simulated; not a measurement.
{"title": "Infrared bands of the groups that end GaN(10-10), with one OH on each top Ga and one H on each top N", "sort": "a face's ending", "surface": "GaN(10-10), with one OH on each top Ga and one H on each top N", "series": [{"series": "faces that are ended with OH", "what_changes": "the surface", "here": "GaN(10-10), with one OH on each top Ga and one H on each top N"}], "method": {"structures": "The slab was cut from the bulk crystal, with 4 bilayers and the same ending on its back. That and the lowest 2 bilayers are held. The best arrangements from annealing with the learned potential PET-MAD-S were at most 0.01 eV lower in DFT. r²SCAN+rVV10 in our DFT code relaxed the slab. The periodic cell is 10.85 by 10.35 Å at 118°, with about 10 Å of vacuum along z. For this record each method relaxed all but the 66 held atoms again, in that same cell, by our quasi-Newton optimiser on VASP's forces, to 0.015 eV/Å unless a doubt says otherwise.", "dft": "Plane-wave PAW DFT in VASP 6.6.1, with a cutoff of 520 eV, the Γ point alone, Gaussian smearing of 0.01 eV, a dipole correction, and no spin unless a note says so. A value is r²SCAN+rVV10's unless it names another method.", "vibrations": "Each method's force constants are from central differences of its forces, at ±0.03 Å, or ±0.015 Å for an H on C, N, O, F or another H. Only the atoms whose positions are listed move: the top's ending groups, and usually the atoms that hold them. The others are held in place, and atoms that a translation of the slab relates share their constants.", "bands": "A band gathers nearby modes with one assignment, and gives their summed intensity and their mean wavenumber, weighted by the intensities of r²SCAN+rVV10's modes. Another method's modes, and those with every moving H replaced by D, are matched by overlap, and left out where that is poor. Modes under 300 cm⁻¹ aren't given, nor the slab's own, nor most that are dark because like groups move out of phase. A band's coupling is the kinetic energy that the held neighbours would have as free masses, as a share of its own. It's stated from 4%, where the band is less sure, and the band is left out from 8%, or from 30% for a ligand's own motion. Some that are given still lie among the slab's own phonons, and would mix with them.", "assignments": "Our code makes the assignments, by each bond's share of the potential energy and the bends' kinetic energies. Shares are rough for bends, and for bonds in a ring or a bridge, so a name with a share under half is unsure too. “On” lists a group's bonded neighbours, and a dash says nothing of a bond's order. Symmetric and antisymmetric compare a bridge's bonds to like atoms, and otherwise the like bonds of the atom that is named first. A group is called hydrogen-bonded if its H points towards a C, N, O or F within 2.2 Å, and weakly so within 2.6 Å. Those limits are 2.3 and 2.9 Å for a heavier chalcogen or halogen, and 1.8 and 2.05 Å for a hydride. A force constant is the Cartesian one between the bond's two atoms, along the bond, and not a valence one.", "intensities": "An intensity is the usual double-harmonic one, per mole of cells, for only the named directions of the field. The normal one is from the slope of the whole cell's dipole, so it includes the slab's screening, and is that for a field in the vacuum. That slope is found from the forces in fields of ±0.1 V/Å. The in-plane one sums both directions, from PBEsol's Born charges by perturbation theory, with no dipole correction. These are rough on so few k-points, and what their sum misses zero by is taken off the slab's own heavy atoms.", "anharmonicity": "“With anharmonicity” is an estimate for stretches of H, which takes each bond as a Morse oscillator whose exponent is from DFT's forces at ±0.06 Å, with one exponent for all of a carbon's H. It's rough for hydrogen-bonded groups."}, "known_errors": ["Against 31 measured bands of groups on semiconductors, r²SCAN+rVV10's wavenumbers (with anharmonicity for stretches of H, and otherwise harmonic) are a median 0.6% off, or 12 cm⁻¹, with 12 too high. 30 are within 6%, and the worst is 7% off. Of 23 differences of 20 cm⁻¹ or more between like bands, 23 have the right sign, and their median error is 30%. That passed our marks, which were a median of 2.5%, nine in ten within 6%, four signs in five, and differences to 50%.", "Intensities weren't checked on surfaces. In 21 measured bands of 8 small gases, r²SCAN+rVV10's are a median 18% off, and lie between 0.7 and 1.6 times the measured ones, which are themselves unsure by 10 to 20%.", "On 10 structures, letting one more shell of atoms move moved the bands above 1200 cm⁻¹ by a median of under 0.1% (at most 0.9%), and moved or split the lower ones by a median 0.7% (at most 7.4%). The former's intensities of over 10 km/mol changed by a median of under 1% (at most 87%).", "On 10 structures, a cutoff of 800 eV with finer grids (or on a metal a finer k-mesh and semicore shells) moved the bands above 1200 cm⁻¹ by a median 0.4% (at most 0.9%), and moved or split the lower ones by a median 0.2% (at most 2.1%). The former's intensities of over 10 km/mol changed by a median 3% (at most 25%).", "Wavenumbers are unscaled, and are for this one structure at rest, with its periodic images moving in phase. Overtones, Fermi resonances, line widths, temperature, other conformers and sites, and coupling to groups that are held are all left out."], "on_this_surface": {"moving_atoms": "Ga₆N₆H₁₂O₆", "modes_given": "59 of 90", "bands": [{"assignment": "O–H stretch of weakly hydrogen-bonded OH on Ga", "at": "O97 O99 O101 O103 O105 O107", "modes": 6, "harmonic_per_cm": {"r²SCAN+rVV10": 3707, "rev-vdW-DF2": 3576, "PBEsol": 3582}, "range_per_cm": [3707, 3717], "with_anharmonicity_per_cm": 3515, "harmonic_with_D_per_cm": 2699, "normal_intensity_km_per_mol": {"r²SCAN+rVV10": 60, "rev-vdW-DF2": 55, "PBEsol": 53}, "in_plane_intensity_km_per_mol": {"PBEsol": 880}, "bond_Å": {"r²SCAN+rVV10": 0.968, "rev-vdW-DF2": 0.979, "PBEsol": 0.979}, "force_constant_eV_per_Å2": 47.6, "hydrogen_bond": "2.38 Å from H to O"}, {"assignment": "N–H stretch of weakly hydrogen-bonded NH on three Ga", "at": "N91 N92 N93 N94 N95 N96", "modes": 6, "harmonic_per_cm": {"r²SCAN+rVV10": 3347, "rev-vdW-DF2": 3232, "PBEsol": 3221}, "range_per_cm": [3343, 3347], "with_anharmonicity_per_cm": 3178, "harmonic_with_D_per_cm": 2445, "normal_intensity_km_per_mol": {"r²SCAN+rVV10": 73, "rev-vdW-DF2": 75, "PBEsol": 89}, "in_plane_intensity_km_per_mol": {"PBEsol": 1000}, "bond_Å": {"r²SCAN+rVV10": 1.027, "rev-vdW-DF2": 1.037, "PBEsol": 1.04}, "force_constant_eV_per_Å2": 37.5, "hydrogen_bond": "2.25 Å from H to O"}, {"assignment": "bend of NH on three Ga", "at": "N91 N92 N93 N94 N95 N96", "modes": 10, "harmonic_per_cm": {"r²SCAN+rVV10": 979, "rev-vdW-DF2": 970, "PBEsol": 964}, "range_per_cm": [974, 1063], "harmonic_with_D_per_cm": 747, "normal_intensity_km_per_mol": {"r²SCAN+rVV10": 19, "rev-vdW-DF2": 20, "PBEsol": 63}, "in_plane_intensity_km_per_mol": {"PBEsol": 1900}}, {"assignment": "bend of NH on three Ga", "at": "N91 N92 N93 N94 N95 N96", "modes": 2, "harmonic_per_cm": {"r²SCAN+rVV10": 961, "rev-vdW-DF2": 951, "PBEsol": 937}, "harmonic_with_D_per_cm": 744, "normal_intensity_km_per_mol": {"r²SCAN+rVV10": 0.1, "rev-vdW-DF2": 0.0, "PBEsol": 1.7}, "in_plane_intensity_km_per_mol": {"PBEsol": 15}}, {"assignment": "bend of OH on Ga", "at": "O97 O99 O101 O103 O105 O107", "modes": 6, "harmonic_per_cm": {"r²SCAN+rVV10": 946, "rev-vdW-DF2": 942, "PBEsol": 939}, "range_per_cm": [893, 946], "harmonic_with_D_per_cm": 707, "normal_intensity_km_per_mol": {"r²SCAN+rVV10": 180, "rev-vdW-DF2": 150, "PBEsol": 110}, "in_plane_intensity_km_per_mol": {"PBEsol": 500}}, {"assignment": "Ga–O stretch of OH on Ga", "at": "O97 O99 O101 O103 O105 O107", "mixed_with": "antisymmetric Ga–N stretch of NH on three Ga (19%)", "modes": 6, "harmonic_per_cm": {"r²SCAN+rVV10": 648, "rev-vdW-DF2": 616, "PBEsol": 622}, "range_per_cm": [618, 648], "harmonic_with_D_per_cm": 626, "normal_intensity_km_per_mol": {"r²SCAN+rVV10": 130, "rev-vdW-DF2": 110, "PBEsol": 110}, "in_plane_intensity_km_per_mol": {"PBEsol": 410}, "bond_Å": {"r²SCAN+rVV10": 1.828, "rev-vdW-DF2": 1.843, "PBEsol": 1.833}, "force_constant_eV_per_Å2": 16.4}, {"assignment": "antisymmetric Ga–N stretch of NH on three Ga", "at": "N91 N92 N93 N94 N95 N96", "mixed_with": "Ga–O stretch of OH on Ga (11%)", "coupling_percent": 6, "modes": 11, "harmonic_per_cm": {"r²SCAN+rVV10": 593, "rev-vdW-DF2": 576, "PBEsol": 572}, "range_per_cm": [567, 624], "harmonic_with_D_per_cm": 548, "normal_intensity_km_per_mol": {"r²SCAN+rVV10": 0.0, "rev-vdW-DF2": 1.9, "PBEsol": 0.7}, "in_plane_intensity_km_per_mol": {"PBEsol": 1300}, "bond_Å": {"r²SCAN+rVV10": 1.946, "rev-vdW-DF2": 1.951, "PBEsol": 1.946}, "force_constant_eV_per_Å2": 8.9}, {"assignment": "torsion of OH on Ga", "at": "O97 O99 O101 O103 O105 O107", "modes": 5, "harmonic_per_cm": {"r²SCAN+rVV10": 498, "rev-vdW-DF2": 497, "PBEsol": 508}, "range_per_cm": [486, 502], "harmonic_with_D_per_cm": 365, "normal_intensity_km_per_mol": {"r²SCAN+rVV10": 4.5, "rev-vdW-DF2": 0.0, "PBEsol": 31}, "in_plane_intensity_km_per_mol": {"PBEsol": 880}}, {"assignment": "symmetric Ga–N stretch of NH on three Ga, though by a valence analysis that is under half of its motion", "at": "N91 N92 N93 N94 N95 N96", "coupling_percent": 8, "modes": 7, "harmonic_per_cm": {"r²SCAN+rVV10": 493, "rev-vdW-DF2": 487, "PBEsol": 483}, "range_per_cm": [446, 496], "harmonic_with_D_per_cm": 440, "normal_intensity_km_per_mol": {"r²SCAN+rVV10": 71, "rev-vdW-DF2": 52, "PBEsol": 29}, "in_plane_intensity_km_per_mol": {"PBEsol": 1100}, "bond_Å": {"r²SCAN+rVV10": 1.944, "rev-vdW-DF2": 1.95, "PBEsol": 1.945}, "force_constant_eV_per_Å2": 9.0}], "strongest_left_out_for_their_coupling": ["antisymmetric Ga–N stretch of NH on three Ga"], "agreement": "rev-vdW-DF2's wavenumbers lie a mean 2.1% below r²SCAN+rVV10's, and it agrees on the order of 6 of 6 pairs of bands 20 to 200 cm⁻¹ apart. PBEsol's wavenumbers lie a mean 2.2% below r²SCAN+rVV10's, and it agrees on the order of 6 of 6 pairs of bands 20 to 200 cm⁻¹ apart.", "positions_Å": "Ga85 -2.29 7.55 16.13; Ga86 6.09 12.10 16.13; Ga87 0.50 9.06 16.13; Ga88 8.88 13.61 16.13; Ga89 3.30 10.58 16.13; Ga90 -5.08 6.03 16.13; N91 -3.22 9.26 16.06; N92 5.16 13.81 16.06; N93 -0.43 10.78 16.06; N94 7.95 15.33 16.06; N95 2.37 12.30 16.07; N96 -6.01 7.75 16.06; O97 -2.07 6.85 17.80; H98 -1.35 7.30 18.27; O99 6.31 11.40 17.80; H100 7.03 11.85 18.27; O101 0.72 8.37 17.81; H102 1.44 8.82 18.27; O103 9.10 12.92 17.81; H104 9.81 13.36 18.28; O105 3.52 9.89 17.80; H106 4.24 10.33 18.27; O107 -4.86 5.34 17.80; H108 -4.13 5.79 18.27; H109 -3.43 9.62 17.01; H110 4.95 14.16 17.01; H111 -0.63 11.13 17.01; H112 7.74 15.68 17.01; H113 2.16 12.65 17.01; H114 -6.22 8.10 17.01"}, "run_times": ["r²SCAN+rVV10 relaxation in VASP, after a rough warm-up in PBEsol (132 atoms): 2,166 s on 32 vCPUs (Intel Xeon).", "r²SCAN+rVV10 force constants and dipole derivatives by finite differences in VASP, after a rough warm-up in PBEsol, 3 runs (132 atoms): 3,667 to 5,604 s each on 32 vCPUs (AMD EPYC).", "r²SCAN+rVV10 forces in two fields along the normal in VASP, after a rough warm-up in PBEsol (132 atoms): 1,218 s on 32 vCPUs (AMD EPYC).", "rev-vdW-DF2 relaxation in VASP, after a rough warm-up in PBEsol (132 atoms): 1,312 s on 16 vCPUs (AMD EPYC).", "rev-vdW-DF2 force constants and dipole derivatives by finite differences in VASP, after a rough warm-up in PBEsol, 2 runs (132 atoms): 2,656 to 3,667 s each on 16 vCPUs (AMD EPYC).", "rev-vdW-DF2 forces in two fields along the normal in VASP, after a rough warm-up in PBEsol (132 atoms): 904 s on 16 vCPUs (AMD EPYC).", "PBEsol relaxation in VASP, after a rough warm-up in PBEsol (132 atoms): 1,012 s on 16 vCPUs (AMD EPYC).", "PBEsol force constants and dipole derivatives by finite differences in VASP, after a rough warm-up in PBEsol, 4 runs (132 atoms): 1,401 to 5,824 s each on 16 vCPUs (AMD EPYC, Intel Xeon).", "PBEsol Born charges by perturbation theory in VASP, after a rough warm-up in PBEsol (132 atoms): 5,972 s on 16 vCPUs (AMD EPYC).", "PBEsol forces in two fields along the normal in VASP, after a rough warm-up in PBEsol (132 atoms): 1,062 s on 16 vCPUs (AMD EPYC)."]}